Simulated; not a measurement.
{"formula": "Sb2Te3", "space_group": "R-3m", "property": "the electronic permittivity and Born charges in a chosen functional, on the same structure", "method": {"name": "the electrons' response, starting from the crystal as relaxed in r²SCAN+rVV10", "program": "our DFT code", "settings": {"functional": "r2scan"}, "run_in": "r²SCAN", "as_run": ["Our DFT code calculated the response to a field by perturbation theory in r²SCAN, on the structure from r²SCAN+rVV10."], "by_quantity": ["birefringence: r²SCAN, on the structure from r²SCAN+rVV10, of the electrons alone, at long wavelengths; in size", "electronic permittivity: r²SCAN, on the structure from r²SCAN+rVV10", "refractive index: r²SCAN, on the structure from r²SCAN+rVV10, of the electrons alone, at long wavelengths"], "in_general": "Perturbation theory in the chosen functional, with no U, gives the electrons' response to a uniform field, with local fields and exchange and correlation. The structure and magnetic order stay the ground state's, so a difference between functionals is the electrons' alone. Against about 20 crystals' measurements, the mean permittivity in PBEsol was typically 10% high, in r²SCAN 4% high and in HSE06 2% off, more at narrow gaps. Our DFT code, or in a repeat VASP, gives the permittivity and the Born charges, and our own scripts impose the crystal's symmetry and the charges' sum rule, and take square roots for the indices."}, "notes": ["Our DFT code calculated the response to a field by perturbation theory in r²SCAN, on the structure from r²SCAN+rVV10."], "values": {"electronic_permittivity_in_r²SCAN": 38.21, "refractive_index_in_r²SCAN": 6.181, "birefringence_in_r²SCAN": 1.625}, "structure": {"cell": {"a": 4.284, "c": 31}, "sites": [["Sb", "6c", 0, 0, 0.3971], ["Te", "3a", 0, 0, 0], ["Te", "6c", 0, 0, 0.2148]], "relaxed_in": "r²SCAN+rVV10", "starting_structure": "a measured one from the Crystallography Open Database"}, "notes_on_the_results": {"notes": ["Electronic permittivity ε∞, with the ions held: 44.56 in the plane of a and b and 25.51 along c, with a mean of 38.21. Well below the gap and above the vibrations, the mean gives a refractive index of 6.181, and the birefringence is 1.625, with the lower index for a field along c.", "Born charges in e, as means over directions: Sb +7.14 (principal values +3.16, +9.13 and +9.13), Te1 −5.92 (principal values −6.69, −6.69 and −4.37), Te2 −4.18 (principal values −5.78, −5.78 and −0.97)."]}, "run_times": {"this_calculation": ["Our DFT code, r²SCAN single point (5 atoms, 338 k-points): 5 s on 4 vCPUs (Intel Xeon).", "Our DFT code, r²SCAN DFPT permittivity and Born charges with their ground state, 2 runs (5 atoms): 59 min (338 k-points, 12,544-point non-uniform k-mesh for the field's response in a reduced basis) and 61 min (968 k-points, 14,400-point non-uniform k-mesh for the field's response in a reduced basis) on 32 vCPUs (AMD EPYC).", "Together these used 64 vCPU-hours."]}}